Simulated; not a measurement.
{"formula": "TiSnO3", "space_group": "P2_1/m", "property": "doping limits", "method": {"name": "r²SCAN+rVV10 supercells of the charged native defects, at one k-point, corrected for their size, and set against HSE06's band edges", "program": "VASP 6.6.1, with our DFT code for the band edges and the permittivity, and pydefect 0.10.1 for the correction", "known_error": "Where two crystals' limits differed by 0.75 eV or more, the one with the lower value had reached the higher measured carrier density in 26 of 26 p-type pairs, mostly against three oxides, and 36 of 47 n-type ones, and in wide gaps the limits can be too hopeful by 0.7 eV or more."}, "notes": ["The limits are from vacancies of Ti, Sn and O; interstitial Ti, Sn and O; the antisites O on Ti, O on Sn, Ti on O, Ti on Sn, Sn on O and Sn on Ti. Net charges are in brackets, with any spin. With its electrons paired, each is taken at its usual charges, or, if it has none, at growing charges of both signs, up to one that is too great for it, and beyond 4 only as far as its ions' full charges lead. Unpaired electrons are tried where one of those states has a level for them. A listed state needn't be the defect's stable one anywhere in the gap, and at a high charge may include carriers that the host traps beside it. The supercell has 60 atoms, and its images lie 9.6 Å apart. There, at one mean-value k-point, away from Γ, VASP relaxed 107 defect structures with PBEsol, and then, with r²SCAN+rVV10, each defect's best at each charge that it held. A relaxation stops, often at its first step in the second functional, once it is predicted to gain under 4 meV more in the first or 8 meV in the second, and that gain is counted. One that runs out of steps may have up to 50 meV left. The size correction (after Kumagai and Oba) uses a static permittivity of 11 to 38 by axis.", "A limit is the Fermi level at which the first of these native defects costs nothing, and says nothing of whether a dopant dissolves or is shallow.", "The remaining notes are on the crystal's structure and ground state.", "The gap in r²SCAN+rVV10 is typically 20 to 30% too narrow, by our tests."], "values": {"host_band_gap_eV": 3.09, "p_type_limit_above_valence_band_eV": 0.52, "n_type_limit_below_conduction_band_eV": 0.96, "growth_for_these_limits": "the only one that competing phases leave"}, "structure": {"cell": {"a": 6.151, "b": 3.658, "c": 6.702, "beta": 111.4}, "sites": [["Ti", "2e", 0.0178, 0.25, 0.1936], ["Sn", "2e", 0.4196, 0.25, 0.7225], ["O", "2e", 0.0532, 0.25, 0.902], ["O", "2e", 0.3091, 0.25, 0.3865], ["O", "2e", 0.8059, 0.25, 0.3269]], "relaxed_in": "r²SCAN+rVV10", "starting_structure": "a calculated one from the Alexandria database"}, "ground_state": {"method": "r²SCAN+rVV10", "program": "our DFT code", "energy_above_hull_meV_per_atom": 68, "magnetic_order": "none"}, "notes_on_the_results": {"notes": ["Aligned by the mean electrostatic potential, HSE06's valence-band top lies 0.28 eV below r²SCAN+rVV10's, and its conduction-band bottom 0.60 eV above r²SCAN+rVV10's, whose gap is 2.20 eV with the supercell's settings. These values leave out spin–orbit coupling, which hardly changes the ground state's gap. HSE06 can make a gap this wide too narrow, and both limits too hopeful. In our tests the limits were up to 0.7 eV too hopeful in main-group oxides and nitrides, and the gaps fell shortest in salts, while those of titanates and a tantalate were about right. The chemical potentials are bounded by the crystal's competing phases, calculated in our DFT code with r²SCAN+rVV10 at 0 K, and by O₂ at 1000 K and 1 bar, with free energies from CODATA and the NIST-JANAF tables. Any lower form of its own formula is ignored. These energies put the crystal 68 meV per atom above its competing phases of other formulas, so it is taken as level with them, which narrows the chemical potentials' range or fixes them. No growth is in equilibrium with so unstable a crystal. Its own atoms' chemical potentials are on average 0.07 eV higher than those that are used, and one element's may be many times that, which could shift a limit either way.", "p-type limit: 0.52 eV, counted from the valence-band top into the gap. With the Fermi level there, interstitial Ti (4+) costs nothing. This is with chemical potentials, counted from the elements at 0 K, of −4.28 eV for Ti, 0.00 eV for Sn and −2.93 eV for O, in equilibrium with elemental Sn, solid SnO₂ from the Materials Project and solid TiO₂ from the Materials Project.", "In that growth, with the Fermi level at the valence-band top, the formation energies, in the order in which the donors would pin it, are −2.07 eV for interstitial Ti (4+), −0.96 eV for Ti on Sn (2+), −0.95 eV for the O vacancy (2+), −1.74 eV for interstitial Sn (4+), −1.41 eV for Sn on O (4+), −0.84 eV for interstitial Ti (3+, spin 1/2), −0.66 eV for interstitial Sn (3+, spin 1/2), −0.47 eV for Ti on O (6+), −0.06 eV for Sn on O (3+, spin 1/2), 0.00 eV for Ti on O (5+, spin 1/2), 0.58 eV for Ti on O (4+), 0.49 eV for interstitial Sn (2+), 0.47 eV for the O vacancy (+, spin 1/2), 1.17 eV for Sn on O (2+), 0.59 eV for Ti on Sn (+, spin 1/2), 1.88 eV for Ti on O (3+, spin 1/2), 4.76 eV for O on Sn (4+), 5.21 eV for O on Sn (3+, spin 1/2), 3.79 eV for Ti on O (2+), 5.57 eV for O on Sn (2+), 3.02 eV for Sn on O (+, spin 1/2) and 5.62 eV for Ti on O (+, spin 1/2). For O on Ti (2+), O on Ti (4+) and a lower form of O on Sn (2+) there is only a rough estimate from PBEsol, by which each would pin the Fermi level later. Interstitial Ti (4+) has 5 O at 1.81 to 2.06 Å, and 3 Sn atoms have moved 0.6 to 0.7 Å away from it.", "n-type limit: 0.96 eV, counted from the conduction-band bottom into the gap. With the Fermi level there, the Sn vacancy (2−) costs nothing. This is in the same growth.", "In that growth, with the Fermi level at the conduction-band bottom, the formation energies, in the order in which the acceptors would pin it, are −1.91 eV for the Sn vacancy (2−), −3.43 eV for the Ti vacancy (4−), −1.52 eV for interstitial O (2−), −2.84 eV for O on Sn (4−), −1.89 eV for interstitial O (3−, spin 1/2), −1.05 eV for O on Sn (2−), −0.95 eV for Sn on Ti (2−), −1.32 eV for the Ti vacancy (3−, spin 1/2), 0.08 eV for Sn on Ti (−, spin 1/2), 0.75 eV for O on Ti (4−), 1.73 eV for Sn on O (4−), 0.44 eV for interstitial O (−, spin 1/2), 1.82 eV for O on Ti (3−, spin 1/2), 1.97 eV for Sn on O (3−, spin 1/2), 1.09 eV for the Sn vacancy (−, spin 1/2), 2.51 eV for Sn on O (2−), 5.13 eV for Ti on O (4−), 5.46 eV for Ti on O (3−, spin 1/2), 4.59 eV for O on Ti (2−, spin 1), 5.91 eV for Ti on O (2−), 3.72 eV for Sn on O (−, spin 1/2), 6.49 eV for Ti on O (−, spin 1/2) and 6.98 eV for O on Ti (−, spin 3/2). Around the Sn vacancy (2−), its 3 nearest O (at first 2.10 to 2.25 Å away) move about 0.25 Å outwards.", "O on Sn (+) is left out, since it doesn't hold that charge here, and takes electrons from the valence band or from distant atoms. O on Ti (6−), O on Ti (5−), O on Sn (5−) and Sn on Ti (3−) are left out, since each doesn't hold that charge here, and gives electrons to the conduction band or to distant atoms. Whether a defect holds a charge was tested only in PBEsol or r²SCAN, so a state that is left out might be held with the Fermi level between r²SCAN's band edge and HSE06's. A hole or an electron in a wide orbital that is made of a band's own states is taken to move with that band's edge from r²SCAN to HSE06. The formation energies above include that change, which is 0.28 eV for the Sn vacancy (−, spin 1/2).", "The remaining notes are on the crystal's structure and ground state.", "Another structure of this formula, one from the Materials Project in space group R-3, lies 41 meV per atom below the crystal."]}, "run_times": {"this_property": ["Our DFT code, r²SCAN single point, 2 runs (10 atoms): 5 s (80 k-points) and 7 s (270 k-points) on 4 vCPUs (AMD EPYC).", "Our DFT code, r²SCAN single point with band energies, 2 runs (10 atoms, 80 k-points): 5 s (bands at 19 k-points) and 9 s (bands at 138 k-points) on 4 vCPUs (AMD EPYC).", "Our DFT code, HSE06 single point with band energies (10 atoms, 80 k-points, bands at 5 k-points): 61 s on 16 vCPUs (AMD EPYC).", "Our DFT code, r²SCAN single point with band energies (10 atoms, 128 k-points, bands at 4 k-points): 8 s on 4 vCPUs (AMD EPYC).", "Our DFT code, r²SCAN DFPT Γ-point phonons, permittivity and Born charges with their ground state (10 atoms, 96 k-points, further k-points of its own for the field's response): 33 s on 16 vCPUs (Intel Xeon).", "pydefect, finite-size charge corrections, 154 runs: 2 to 3 s each on 4 vCPUs (AMD EPYC), summing to 5.6 min.", "Its runs, timed or not, include those on the perfect crystal, and any on an element, but not those behind its hull of competing phases."]}}